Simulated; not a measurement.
{"formula": "Mg4Ta2O9", "space_group": "P-3c1", "property": "the optical frequencies, with the atoms that move in each", "method": {"name": "lattice dynamics at Γ, starting from the crystal as relaxed in LDA", "program": "our DFT code", "run_in": "LDA", "as_run": ["Our DFT code calculated the vibrations at Γ by perturbation theory in LDA, for the relaxed crystal."], "in_general": "The harmonic frequencies at the zone centre of the primitive cell are calculated in the ground state's own method and magnetic order, for a metal or an insulator. They leave out the longitudinal shift, anharmonicity and the rest of the zone, so they can't show that a crystal is stable. Against 15 or more crystals' measurements, r²SCAN's and HSE06's highest frequency was typically 2 or 3% off, more if soft. Our DFT code gives the force constants, or VASP the forces on displaced atoms, from which our own scripts take them. The scripts impose the crystal's symmetry and the acoustic sum rule, and find the modes."}, "notes": ["Our DFT code calculated the vibrations at Γ by perturbation theory in LDA, for the relaxed crystal."], "values": {"lowest_optical_vibration_at_Γ_in_cm⁻¹": 76, "highest_vibration_at_Γ_without_the_longitudinal_shift_in_cm⁻¹": 819}, "structure": {"cell": {"a": 5.104, "c": 13.863}, "sites": [["Mg", "4d", "1/3", "2/3", 0.0164], ["Mg", "4d", "1/3", "2/3", 0.3097], ["Ta", "4c", 0, 0, 0.1424], ["O", "6f", 0.289, 0, 0.25], ["O", "12g", 0.0293, 0.3489, 0.9156]], "relaxed_in": "LDA", "starting_structure": "a measured one from the Crystallography Open Database"}, "notes_on_the_results": {"notes": ["Optical vibrations at Γ in cm⁻¹, each with the element that has the largest share of its kinetic energy: 76 (×2, 71% Ta), 83 (×2, 67% Ta), 117 (×2, 89% Ta), 119 (85% Ta), 191 (67% Ta), 194 (55% Mg), 200 (63% Ta), 211 (58% Mg), 218 (×2, 56% O), 226 (87% Mg), 239 (×2, 46% O), 251 (60% Mg), 252 (×2, 90% O), 262 (×2, 86% O), 279 (80% Mg), 291 (74% O), 299 (×2, 63% O), 305 (×2, 55% Mg), 308 (×2, 50% O), 318 (×2, 51% Mg), 328 (84% Mg), 329 (×2, 63% O), 338 (65% Mg), 339 (×2, 56% O), 355 (70% Mg), 366 (×2, 84% Mg), 366 (83% O), 367 (×2, 80% Mg), 374 (82% O), 387 (96% O), 388 (×2, 69% Mg), 388 (×2, 79% O), 396 (76% O), 405 (×2, 55% O), 413 (81% O), 417 (×2, 75% O), 421 (×2, 67% O), 433 (×2, 78% O), 439 (97% O), 457 (93% O), 468 (96% O), 486 (×2, 94% O), 488 (×2, 94% O), 513 (66% O), 584 (×2, 95% O), 584 (×2, 95% O), 616 (80% O), 636 (×2, 94% O), 637 (97% O), 638 (×2, 93% O), 642 (94% O), 683 (×2, 95% O), 685 (×2, 94% O), 698 (86% O), 768 (99% O), 813 (93% O), 815 (96% O), 819 (97% O). In a polar crystal these are the transverse frequencies.", "Each element's frequency in cm⁻¹, if one of its atoms moved in every primitive cell, all in step, with the other atoms held, as a root mean square over sites and directions: Mg 340, Ta 232 and O 497. The root mean square of all the frequencies at Γ, with the three acoustic ones as zero, is 432 cm⁻¹."]}, "run_times": {"this_calculation": ["Our DFT code, LDA DFPT Γ-point phonons with their ground state (30 atoms, 36 k-points): 1.8 min on 16 vCPUs (AMD EPYC)."]}}